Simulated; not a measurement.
{"formula": "Pd4Sn3Si", "space_group": "Pm", "property": "Mössbauer parameters", "of": {"nucleus": "119Sn"}, "method": {"name": "r²SCAN", "program": "dft", "known_error": "In our tests its isomer shifts missed 27 measured ones by 0.12 mm/s on average, and its splittings were typically a quarter off, and too large for tin(II)."}, "notes": ["The parameters are for atoms at rest. Velocities are for the γ ray of 23.87 keV. The splitting has the sign of eQVzz, for the excited level's tabulated quadrupole moment Q of −132 mb (Stone, IAEA, INDC(NDS)-0833, 2021). A site's number counts its element's sites in the structure's order.", "The isomer shift is against CaSnO₃ or SnO₂, from the density at the nucleus by a straight line that is fitted to the measured shifts of 27 sites. How well it ranks similar crystals hasn't been tested.", "Spin–orbit coupling is left out, which can move the gradients at and beside Sn. In our tests it moved some heavy elements' by next to nothing, and Bi's in Bi₂Se₃ by over half."], "structure": {"cell": {"a": 6.157, "b": 3.695, "c": 6.461, "beta": 90.17}, "sites": [["Pd", "1a", 0, 0, 0], ["Pd", "1a", 0.4485, 0, 0.1043], ["Pd", "1b", -0.0026, 0.5, 0.5846], ["Pd", "1b", 0.4684, 0.5, 0.4554], ["Sn", "1a", 0.297, 0, 0.7031], ["Sn", "1a", 0.7865, 0, 0.3648], ["Sn", "1b", 0.6843, 0.5, 0.8756], ["Si", "1b", 0.1747, 0.5, 0.2062]], "relaxed_in": "r²SCAN", "starting_structure": "a calculated one from the Open Quantum Materials Database"}, "values": {"sites": {"Sn1": {"isomer_shift_mm_per_s": 1.92, "quadrupole_splitting_mm_per_s": 0.6, "Vzz_1e21_V_per_m2": -7.26, "asymmetry": 0.17, "Vzz_axis": "towards a neighbouring Pd"}, "Sn2": {"isomer_shift_mm_per_s": 1.91, "quadrupole_splitting_mm_per_s": 0.8, "Vzz_1e21_V_per_m2": -9.69, "asymmetry": 0.05, "Vzz_axis": "towards a neighbouring Pd"}, "Sn3": {"isomer_shift_mm_per_s": 2.08, "quadrupole_splitting_mm_per_s": 1.08, "Vzz_1e21_V_per_m2": -12.7, "asymmetry": 0.38, "Vzz_axis": "at 19° to its shortest bond (to Pd)"}}, "mean_isomer_shift_mm_per_s": 1.97}, "ground_state": {"method": "r²SCAN", "program": "dft", "energy_above_hull_meV_per_atom": 35, "magnetic_order": "none"}, "notes_on_the_results": {"notes": ["By Löwdin's projections, Sn1's valence shell holds 1.44 s and 2.61 p electrons, of which the p orbital along the axis of Vzz holds 0.93 electrons, and the two across it 0.84 each on average; Sn2's valence shell holds 1.45 s and 2.60 p electrons, of which the p orbital along the axis of Vzz holds 0.94 electrons, and the two across it 0.83 each on average; Sn3's valence shell holds 1.50 s and 2.59 p electrons, of which the p orbital along the axis of Vzz holds 0.96 electrons, and the two across it 0.82 each on average. These counts move charge from anions to cations, so they compare only between sites with like neighbours, and to about 0.03 electron. In our tests an imbalance of under 0.2 electron followed the gradient poorly. In a few test crystals an s electron was worth about +3.6 mm/s of shift, and a p electron −0.4."]}, "run_times": {"this_property": ["r²SCAN single point with electric field gradients, 2 runs (8 atoms): 34 s (1,274 k-points) and 60 s (2,592 k-points) on 16 vCPUs (AMD EPYC).", "r²SCAN single point (8 atoms, 560 k-points): 22 s on 16 vCPUs (AMD EPYC).", "Together these used 31 vCPU-minutes."]}}